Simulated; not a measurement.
{"reaction": "BF3(NMe3) → BF3 + NMe3", "what": "Loss of NMe3 from trifluoro(trimethylamine)boron as a neutral molecule, in the gas", "ligands": {"NMe3": "trimethylamine"}, "about": "Each species is calculated as one uncharged molecule in vacuum, in its lowest form found, whatever its form in a real solid, liquid or vapour. Molecules are chosen to fill series, and some have never been made.", "series": ["Loss of NMe3 from MF3(NMe3) as a neutral molecule, in the gas", "Loss of L from BF3L as a neutral molecule, in the gas", "Loss of NMe3 from B(NMe3)Z3 as a neutral molecule, in the gas"], "method": {"program": "The DFT code, in Gaussian basis sets, with all electrons and scalar relativity (X2C).", "structures": "Shapes, conformers and spins were searched with the learned potential OrbMol-v2. The lowest few of each spin were then relaxed in PBE0-D3(BJ), which also gave the harmonic vibrations. That used x2c-TZVPPall on C and H, and the energies' basis on other atoms.", "energies": "Single points on those structures, each with a search for lower electronic states, in x2c-TZVPPall (quadruple zeta from K on) with added diffuse functions, and with no counterpoise correction. Open shells are unrestricted, and so is a singlet where that lowers it. Each species has the spin that is lowest in ωB97M-V, which is the main method. ωB97M(2) is a double hybrid.", "CCSD(T)": "On restricted Hartree–Fock orbitals, in x2c-TZVPPall, plus MP2's change on going to x2c-QZVPPall with added diffuse functions. Hf to Hg instead have cc-pwCVTZ-PP and cc-pwCVQZ-PP, with core potentials. The valence is correlated, with any shells just under it, and the rest is frozen. It isn't extrapolated to a complete basis.", "thermal_terms": "An ideal gas at 1 bar, of rigid rotors with PBE0-D3(BJ)'s unscaled harmonic vibrations. The entropy of modes under about 100 cm⁻¹ is damped by Grimme's formula. Only one conformer counts, so entropies and free energies of floppy molecules are rough. All the methods share these terms, and the spin–orbit shift.", "charges_and_bond_orders": "Intrinsic charges and spin populations come from the DFT code's own form of intrinsic atomic orbitals, and bond orders are Wiberg–Mayer indices in similar orbitals.", "spin_orbit_coupling": "Only degenerate radicals' first-order lowering is counted, from their PBE0 orbitals, or for a free atom from the DFT code's built-in PBE atom."}, "check_against_measurements": "On 25 measured binding enthalpies of neutral ligands (mostly CO on transition metals, and amines and ethers on group 13), ωB97M-V is off by a mean of 13 kJ/mol (12%), and misses the marks that were set beforehand. Its changes between like molecules are 52% off, and 23 of the 27 clear ones have the right sign. The other methods' mean errors are PBE0-D3(BJ) 14% (a miss), r²SCAN-D4 17% (a miss), ωB97M(2) 27% (a miss), CCSD(T) 9.9% on 18. CCSD(T)'s leaves out 2 cases with a free Cu atom or opposed spins, withheld by a rule made after this check showed that such values can be far off.", "check_of_the_search": "Of 139 random reactions that were searched again, with 2.5 times the effort and other random starts, 0 of 263 species and 2 of 32 saddles came out over 4 kJ/mol lower. The largest fall in a barrier was 41 kJ/mol (13%). The reaction enthalpies moved by a mean of 0.1 kJ/mol (0.04%). That leaves out 1 whose repeat hadn't ended.", "products_less_reactants": {"enthalpy_at_298_K_kJ_per_mol": {"ωB97M-V": 122.1, "PBE0-D3(BJ)": 115.8, "r²SCAN-D4": 121.4, "ωB97M(2)": 123.8, "CCSD(T)": 124.2}, "agreement": "The 5 values agree on its sign. They span 8 kJ/mol, or 7% of ωB97M-V's.", "its_parts_kJ_per_mol": {"ωB97M-V electronic energy": 131.9, "spin–orbit shift": 0.0, "PBE0-D3(BJ) zero-point energy": -12.2, "heating to 298 K": 2.3}, "PBE0-D3(BJ)_entropy_at_298_K_J_per_mol_K": 176, "ωB97M-V_Gibbs_energy_at_1_bar_kJ_per_mol": {"298 K": 70, "500 K": 34, "700 K": 0}, "D3(BJ)_dispersion's_part_of_PBE0's_value_kJ_per_mol": 12.3}, "the_broken_bond_in_PBE0-D3(BJ)": {"ligand": "NMe3", "distances_Å": {"B–N": 1.667}, "bond_order": 0.6, "relaxed_force_constant_N_per_m": 165, "ligand's_intrinsic_charge_e": 0.44, "ligand's_Bader_charge_e": 0.12, "electronic_energy_to_part_the_unrelaxed_fragments_kJ_per_mol": 249, "their_relaxation_afterwards_kJ_per_mol": {"the rest": -116, "the ligand": -7}}, "ceilings_on_the_rate": {"method": "A rough ceiling, as no path was searched: the equilibrium constant, times the rate at which the two products would rejoin if every collision of hard spheres 5 Å across did so, and at most kT/h. A barrier to rejoining, a change of spin or the need to line up makes the real rate lower, perhaps by powers of ten. It's the forward rate alone, in the high-pressure limit, so a small molecule at a reactor's pressure can be far slower, and a surface far faster. The rates aren't checked against measurements, and an error of 10 kJ/mol changes one 8-fold at 300 °C. The methods share their entropies, whose error can be tenfold too, and isn't in the spread.", "200 °C": {"log10_of_the_rate_per_s": {"ωB97M-V": 5.6, "PBE0-D3(BJ)": 6.3, "r²SCAN-D4": 5.6, "ωB97M(2)": 5.4, "CCSD(T)": 5.3}, "spread_across_methods_in_powers_of_ten": 0.9, "in_ωB97M-V": {"set_by": "the products' parting", "ΔH_kJ_per_mol": 120, "log10_of_the_prefactor_of_exp(−ΔH/RT)_per_s": 18.8}}, "300 °C": {"log10_of_the_rate_per_s": {"ωB97M-V": 7.8, "PBE0-D3(BJ)": 8.4, "r²SCAN-D4": 7.9, "ωB97M(2)": 7.7, "CCSD(T)": 7.7}, "spread_across_methods_in_powers_of_ten": 0.8, "in_ωB97M-V": {"set_by": "the products' parting", "ΔH_kJ_per_mol": 118, "log10_of_the_prefactor_of_exp(−ΔH/RT)_per_s": 18.6}}, "400 °C": {"log10_of_the_rate_per_s": {"ωB97M-V": 9.4, "PBE0-D3(BJ)": 9.9, "r²SCAN-D4": 9.5, "ωB97M(2)": 9.3, "CCSD(T)": 9.3}, "spread_across_methods_in_powers_of_ten": 0.6, "in_ωB97M-V": {"set_by": "the products' parting", "ΔH_kJ_per_mol": 117, "log10_of_the_prefactor_of_exp(−ΔH/RT)_per_s": 18.5}}}, "species": [{"species": "BF3(NMe3)", "name": "trifluoro(trimethylamine)boron", "formula": "C3H9BF3N", "spin": "singlet", "starts_relaxed": {"by the learned potential": 32, "by DFT, until clearly higher": 1}, "in_PBE0-D3(BJ)": {"bonds_to_the_centre": [{"ligand": "F", "count": 3, "distances_Å": {"B–F": 1.374}, "bond_order": 0.82, "relaxed_force_constant_N_per_m": 484, "ligand's_intrinsic_charge_e": -0.43}, {"ligand": "NMe3", "count": 1, "distances_Å": {"B–N": 1.667}, "bond_order": 0.6, "relaxed_force_constant_N_per_m": 165, "ligand's_intrinsic_charge_e": 0.44}], "angles_degrees": {"F–B–F": [113], "F–B–N": [105]}, "centre's_charge_e": {"intrinsic": 0.86, "Bader": 2.44}, "dipole_moment_D": 6.04, "highest_filled_level_eV": -9.48, "orbital_gap_eV": 9.02, "zero_point_energy_kJ_per_mol": 361.0, "entropy_at_298_K_J_per_mol_K": 366, "strongest_harmonic_infrared_bands_[cm⁻¹,km/mol]": [[681, 91], [852, 180], [923, 171], [1216, 543], [3067, 62]], "atoms_Å": "B 0.000 0.000 0.000; F -0.795 0.186 -1.105; F 0.644 -1.214 0.004; F -0.645 0.274 1.182; C 2.115 1.015 1.031; N 1.207 1.143 -0.123; C 1.957 0.923 -1.373; C 0.602 2.487 -0.135; H 2.540 0.015 1.034; H 1.545 1.165 1.945; H 2.910 1.760 0.960; H 2.750 1.667 -1.464; H 2.383 -0.077 -1.356; H 1.271 1.005 -2.213; H 0.041 2.628 0.785; H 1.385 3.244 -0.216; H -0.076 2.560 -0.982"}}, {"species": "BF3", "name": "boron trifluoride", "formula": "BF3", "spin": "singlet", "starts_relaxed": {"by the learned potential": 16, "by DFT, until clearly higher": 3}, "in_PBE0-D3(BJ)": {"bonds_to_the_centre": [{"ligand": "F", "count": 3, "distances_Å": {"B–F": 1.311}, "bond_order": 0.97, "relaxed_force_constant_N_per_m": 722, "ligand's_intrinsic_charge_e": -0.36}], "angles_degrees": {"F–B–F": [120]}, "centre's_charge_e": {"intrinsic": 1.07, "Bader": 2.48}, "dipole_moment_D": 0.0, "highest_filled_level_eV": -12.24, "orbital_gap_eV": 11.96, "zero_point_energy_kJ_per_mol": 32.9, "entropy_at_298_K_J_per_mol_K": 255, "strongest_harmonic_infrared_bands_[cm⁻¹,km/mol]": [[474, 25], [690, 97], [1481, 890]], "atoms_Å": "B 0.000 0.000 0.000; F -0.401 -1.175 -0.421; F -0.479 1.091 -0.547; F 0.880 0.084 0.968"}}, {"species": "NMe3", "name": "trimethylamine", "formula": "C3H9N", "smiles": "CN(C)C", "spin": "singlet"}], "run_times": ["search over shapes, conformers and spins, with the learned potential OrbMol-v2, 3 runs (4 to 17 atoms): 10 to 60 s each on 4 vCPUs (AMD EPYC).", "PBE0-D3(BJ) relaxations and vibrations, in the DFT code (17 atoms): 92 s on 8 vCPUs (Intel Xeon).", "single points in four functionals, with PBE0's charges and bond orders, in the DFT code (17 atoms): 84 s on 8 vCPUs (AMD EPYC).", "PBE0-D3(BJ) relaxations and vibrations, in the DFT code, 2 runs (4 to 13 atoms): 16 to 19 s each on 4 vCPUs (AMD EPYC).", "single points in four functionals, with PBE0's charges and bond orders, in the DFT code, 2 runs (4 to 13 atoms): 11 to 40 s each on 4 vCPUs (AMD EPYC).", "CCSD(T) in a triple-zeta basis, and MP2 in a quadruple-zeta one, in the DFT code (17 atoms): 272 s on 16 vCPUs (AMD EPYC).", "CCSD(T) in a triple-zeta basis, and MP2 in a quadruple-zeta one, in the DFT code (4 atoms): 6 s on 4 vCPUs (AMD EPYC).", "CCSD(T) in a triple-zeta basis, and MP2 in a quadruple-zeta one, in the DFT code (13 atoms): 22 s on 8 vCPUs (AMD EPYC).", "PBE0-D3(BJ) single points of the two unrelaxed fragments, in the DFT code (4 atoms): 7 s on 4 vCPUs (AMD EPYC)."]}